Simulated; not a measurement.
{"formula": "C14H9ClN2O2S", "space_group": "P-1", "property": "spin–orbit splittings at the band edges", "method": {"name": "r²SCAN with spin–orbit coupling", "program": "dft", "known_error": "In our tests on 11 semiconductors with no atom heavier than tellurium, r²SCAN's split-off energies were typically 5% under the measured ones (in Carrier and Wei, arXiv:cond-mat/0403409), while its gaps are usually too narrow, and its spin splittings have had only one test against measurement (Sakano et al., arXiv:1205.3005)."}, "notes": ["The bands, and so the gap, were made self-consistent with spin–orbit coupling, with no atom moved.", "The crystal has an inversion, which with time reversal keeps every level twofold, so no band's spins are split.", "Coordinates of k are in the reciprocal axes of the conventional cell.", "The remaining notes are on the crystal's structure and ground state.", "In a crystal of molecules, the gap in r²SCAN+rVV10 was typically 35 to 45% narrower than by G₀W₀ in our tests."], "values": {"r²SCAN_gap_without_the_coupling_eV": 2.25, "r²SCAN_gap_with_the_coupling_eV": 2.25, "valence_top_at": "near k = (−0.35, 0.21, 0.33)", "conduction_bottom_at": "zone-boundary point k = (0.5, −0.5, 0.5)", "valence_spin_splitting_meV": 0, "valence_spin_splitting_coefficient_α_eV_Å": 0, "conduction_spin_splitting_meV": 0, "conduction_spin_splitting_coefficient_α_eV_Å": 0}, "structure": {"cell": {"a": 7.372, "b": 7.173, "c": 12.965, "alpha": 104.99, "beta": 91.11, "gamma": 112.71}, "sites": [["C", "2i", -0.0015, 0.2435, 0.3823], ["C", "2i", 0.0321, 0.7724, 0.7271], ["C", "2i", 0.0656, 0.7502, 0.4515], ["C", "2i", 0.0838, 0.7397, 0.259], ["C", "2i", 0.1235, 0.2468, 0.2125], ["C", "2i", 0.1746, 0.7621, 0.3593], ["C", "2i", 0.1928, 0.7556, 0.1733], ["C", "2i", 0.1879, 0.2745, 0.4278], ["C", "2i", 0.3093, 0.2808, 0.261], ["C", "2i", 0.3454, 0.2926, 0.3683], ["C", "2i", 0.376, 0.7999, 0.3703], ["C", "2i", 0.3933, 0.7868, 0.1811], ["C", "2i", 0.4798, 0.8104, 0.283], ["C", "2i", 0.4871, 0.215, 0.9102], ["H", "2i", 0.0715, 0.2894, 0.7545], ["H", "2i", 0.1028, 0.2386, 0.1282], ["H", "2i", 0.1758, 0.7956, 0.7634], ["H", "2i", 0.3487, 0.2229, 0.8858], ["H", "2i", 0.3654, 0.1634, 0.7072], ["H", "2i", 0.4317, 0.6491, 0.0207], ["H", "2i", 0.4488, 0.8199, 0.4482], ["H", "2i", 0.4896, 0.3133, 0.4024], ["H", "2i", 0.4528, 0.0753, 0.9377], ["O", "2i", 0.0947, 0.3472, 0.9413], ["O", "2i", 0.1851, 0.817, 0.0071], ["N", "2i", 0.0877, 0.74, 0.0726], ["N", "2i", 0.1398, 0.7683, 0.5473], ["S", "2i", 0.1844, 0.2869, 0.5621], ["Cl", "2i", 0.5035, 0.3132, 0.1843]], "relaxed_in": "r²SCAN+rVV10", "starting_structure": "a measured one from the Crystallography Open Database"}, "ground_state": {"method": "r²SCAN+rVV10", "program": "dft", "energy_above_hull_meV_per_atom": 365, "magnetic_order": "none"}, "notes_on_the_results": {"notes": ["Without the coupling, neither edge is a threefold level that lies clear of the other bands, so no split-off energy is given.", "The remaining notes are on the crystal's structure and ground state.", "Its volume ends 7% smaller than in the measured structure from which it began. The calculation leaves out thermal and zero-point expansion."]}, "run_times": {"this_property": ["r²SCAN single point, 2 runs (58 atoms): 9 s (18 k-points) and 22 s (80 k-points) on 16 vCPUs (Intel Xeon).", "r²SCAN single point with band energies, 3 runs (58 atoms, 18 k-points): from 15 s (bands at 39 k-points) to 41 s (bands at 96 k-points) on 16 vCPUs (Intel Xeon), summing to 71 s.", "r²SCAN+SOC single point with band energies (58 atoms, 18 k-points, with a search for the band edges over many further k-points): 42 s on 16 vCPUs (Intel Xeon).", "Together these used 38 vCPU-minutes."]}}